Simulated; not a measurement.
{"formula": "LiEu3SiO4Cl3", "space_group": "Pmna", "property": "effective masses", "method": {"name": "r²SCAN without spin–orbit coupling or phonons, as the bare bands' conductivity masses, averaged over each edge's carriers at 300 K", "program": "The DFT code and BoltzTraP2 26.3.1", "known_error": "We have no test on magnets or on bands as narrow as its holes', whose masses depend strongly on the functional, and whose real carriers often hop as small polarons."}, "notes": ["A carrier's mass is the harmonic mean over directions.", "The distance to the next band is the least at one k-point, among the states within 0.1 eV of the edge.", "A density-of-states mass is that of one band with both spins which would hold as many carriers.", "Spin–orbit coupling on its heavy atoms can change the masses markedly.", "The moments are held in their order, which a real crystal may have lost at 300 K. Another order, even of nearly the same energy, can halve or double a heavy mass.", "Values are capped at 50 mₑ. A heavier mass is only rough, and the interpolation's noise can make it far too light.", "r²SCAN puts europium's filled 4f states too high, so the holes here may be theirs where a real crystal's aren't.", "Coordinates of k are in the reciprocal axes of the conventional cell.", "The remaining notes are on the crystal's structure and ground state.", "r²SCAN can make the volume of a compound of divalent Eu 5% too small.", "r²SCAN puts europium's filled 4f states too high, so the real gap may be much wider than r²SCAN's.", "r²SCAN can choose the wrong magnetic order, or give one to a crystal that really has none."], "caution": "Some of these results are doubtful; see the notes after them.", "values": {"electron_mass_mₑ": 0.5, "electron_masses_by_direction_mₑ": {"along a": 0.47, "along c": 0.47, "along b": 0.55}, "electron_density_of_states_mass_mₑ": 0.31, "effective_density_of_conduction_states_at_300_K_per_cm3": 4.3e+18, "conduction_bottom_at": "Γ", "distance_to_the_next_conduction_band_of_its_spin_eV": 0.61, "distance_to_the_conduction_bottom_of_the_other_spin_eV": 0.39, "hole_mass_mₑ": "over 50", "hole_masses_by_direction_mₑ": {"along a": "over 50", "along b": "over 50", "along c": "over 50"}, "hole_density_of_states_mass_mₑ": 34, "effective_density_of_valence_states_at_300_K_per_cm3": 4.9e+21, "valence_top_at": "zone-boundary point k = (0.5, 0, 0.5)", "distance_to_the_next_valence_band_of_its_spin_eV": 0.0, "distance_to_the_valence_top_of_the_other_spin_eV": "over 3"}, "structure": {"cell": {"a": 9.404, "b": 6.969, "c": 13.546}, "sites": [["Li", "2a", 0, 0, 0], ["Li", "2b", 0.5, 0, 0], ["Eu", "4f", 0.2408, 0.5, 0], ["Eu", "4g", 0.25, 0.1684, 0.25], ["Eu", "4h", 0, 0.2774, 0.6907], ["Si", "4h", 0, 0.2931, 0.3885], ["O", "4h", 0, 0.078, 0.341], ["O", "4h", 0, 0.2765, 0.5084], ["O", "8i", 0.1391, 0.4128, 0.3504], ["Cl", "4h", 0, 0.2998, 0.1071], ["Cl", "8i", 0.1834, 0.1653, 0.8742]], "relaxed_in": "r²SCAN", "starting_structure": "a measured one from the Crystallography Open Database"}, "ground_state": {"method": "r²SCAN", "program": "dft", "energy_above_hull_meV_per_atom": 1, "magnetic_order": "ferromagnetic"}, "notes_on_the_results": {"notes": ["The valence band comes within 0.02 eV of its top at Γ too.", "Holes, whose edge lies at the zone-boundary point k = (0.5, 0, 0.5): 200 mₑ along a, 280 along b and 400 along c, with a harmonic mean of 270. Their band comes within 0.02 eV of that edge at Γ, where the gap counts as direct. Their density-of-states mass, that of one band with both spins which would hold as many carriers as all their valleys do, is 33.8 mₑ. Two bands of one spin meet at the edge, to within 5 meV. The other spin's edge lies about 4.46 eV lower.", "The gap of these bands, 0.83 eV, is well under HSE06's, 2.81, so their edges may be other states than the real ones, or have other shapes.", "A check of the slopes at some points suggests that the interpolation makes the holes about 13% too heavy."]}, "run_times": {"this_property": ["r²SCAN single point with band energies, 9 runs (48 atoms, 48 k-points, spin-polarised): from 66 s (bands at 1 k-point) to 4.0 min (bands at 160 k-points) on 16 vCPUs (AMD EPYC), summing to 26 min.", "BoltzTraP2, band interpolation and Boltzmann transport (48 atoms, 87 bands, 191 irreducible k-points): 27 s on 4 vCPUs (AMD EPYC).", "Together these used 7.0 vCPU-hours."]}}